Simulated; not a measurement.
{"formula": "Ca2Al3Si", "space_group": "R-3m", "property": "optical response and colour of a metal", "method": {"name": "r²SCAN", "program": "dft", "known_error": "In our tests on 21 metals, its reflectance near 633 nm missed the measured one by 4 percentage points in the median, but by 19 to 28 in copper, TiN and AuAl₂, and in an earlier test by 38 in VN."}, "notes": ["The spectrum is that of independent particles, without local fields or spin–orbit coupling. The free electrons' damping isn't calculated, but taken as 0.1 eV. The transitions between bands are smeared by 0.1 eV, and their lifetimes, which would smooth peaks and dips, are left out.", "A reflectance is a flat surface's at normal incidence, and the colour is that of its mirror reflection in daylight. They and ε are means over polarisations. The film is free-standing and has that mean ε, and the sunlight is AM1.5G. The sphere is far smaller than the wavelength, and a value for a range is a mean over photon energy.", "The lowest plasmon is taken as the first energy at which ε₁ rises through zero with an ε₂ under 2, or under 5 if that zero is sharp. The strongest peak of energy loss can lie far higher. Over 8 eV ε₁ often grazes zero, so the plasmon can be many eV wide, and another zero could have counted. Its energy hasn't been tested against measurement."], "values": {"unscreened_plasma_energy_of_free_electrons_eV": 4.98, "least_unscreened_plasma_energy_over_polarisations_eV": 4.7, "polarisation_of_plasmon_and_onset": "none, as they are those of the mean ε", "lowest_plasmon_eV": 13.9, "interband_onset_eV": null, "reflectance_percent": {"450 nm": 56, "550 nm": 57, "633 nm": 61, "650 nm": 62}, "permittivity_at_633_nm": {"ε1": -6.2, "ε2": 22}, "interband_ε2": {"0.5 eV": 44, "0.75 eV": 42, "1 eV": 32, "1.25 eV": 30, "1.5 eV": 25, "2 eV": 21, "3 eV": 14, "5 eV": 5.9}, "plasmonic_quality_−ε1/ε2_at_633_nm": 0.28, "colour_CIELAB": {"L*": 81, "a*": 1, "b*": 1, "C*": 2}, "sunlight_absorbed_by_an_opaque_piece_percent": 38, "daylight_through_a_10_nm_film_percent": 21, "width_of_hyperbolic_range_eV": 0.0, "absorption_of_a_small_sphere_in_water_um2_per_um3": {"400 to 700 nm": 15, "700 to 1350 nm": 5.0}, "mean_interband_ε2_from_800_to_2500_nm": 34}, "structure": {"cell": {"a": 5.505, "c": 13.825}, "sites": [["Ca", "6c", 0, 0, 0.3745], ["Al", "9d", 0.5, 0, 0.5], ["Si", "3a", 0, 0, 0]], "relaxed_in": "r²SCAN", "starting_structure": "a calculated one from the Alexandria database"}, "ground_state": {"method": "r²SCAN", "program": "dft", "energy_above_hull_meV_per_atom": 33, "magnetic_order": "none"}, "notes_on_the_results": {"notes": ["The free electrons' plasma energy is 4.98 eV (5.1 across c and 4.7 along c). With the transitions between bands, the lowest plasmon lies at 13.90 eV, where the mean ε₁ rises through zero and ε₂, with the free electrons' part, is 0.09.", "The mean ε₂ of the transitions between bands is already over 1 at 0.3 eV, the lowest energy that is looked at, so no onset is given. A clear window, in which it stays under 1 just above the plasmon, is looked for only where the plasmon lies under 5 eV.", "At 633 nm, depending on the polarisation, it reflects 59% across c and 65% along c, a contrast of 6 points.", "The absorption of a small sphere of it in water has no strong, clear peak between 0.5 and 5 eV, but rises to 72 μm² per μm³ by 5 eV. The sphere's plasmon needs ε₁ near −3.5 and a small ε₂."]}, "run_times": {"this_property": ["r²SCAN single point with independent-particle optics (6 atoms, 8×8×8 k-mesh, 64 bands, k·p interpolation between the k-points): 32 s on 4 vCPUs (AMD EPYC)."]}}